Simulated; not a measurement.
{"formula": "Ag8SF6", "space_group": "R-3", "property": "band gap under pressure", "method": {"name": "r²SCAN, from cells of slightly less and more volume with the shape and atoms relaxed, at 0 K", "program": "dft", "known_error": "In our tests of r²SCAN on nine mostly stiff crystals without moments, the gap's dE/d ln V was on average 1.0 eV from the measured one and its dE/dP 7 meV per GPa, though a soft crystal's error per GPa can be many times that."}, "notes": ["The remaining notes are on the crystal's structure and ground state.", "r²SCAN puts Cu's and Ag's filled d levels too high, so such a compound's gap is typically 1 to 2 eV too narrow, and can close."], "caution": "Some of these results are doubtful; see the notes after them.", "values": {"gap_slope_with_pressure_meV_per_GPa": -2.6, "gap_slope_with_log_volume_eV": 0.19, "least_direct_gap_slope_with_log_volume_eV": -0.13, "hydrostatic_bulk_modulus_GPa": 72.5}, "structure": {"cell": {"a": 9.151, "c": 9.879}, "sites": [["Ag", "6c", 0, 0, 0.3502], ["Ag", "18f", 0.0204, 0.2249, 0.1441], ["S", "3a", 0, 0, 0], ["F", "18f", 0.0227, 0.2583, 0.6162]], "relaxed_in": "r²SCAN", "starting_structure": "a calculated one from the Alexandria database"}, "ground_state": {"method": "r²SCAN", "program": "dft", "energy_above_hull_meV_per_atom": 11, "band_gap_eV": 0.31, "magnetic_order": "none"}, "notes_on_the_results": {"notes": ["With 1% less and more volume (steps of 0.01 in ln V), and the shape and atoms relaxed, the pressure changes by +0.75 and −0.70 GPa, which is a bulk modulus of 72.5 GPa. Each 1% of volume changes a by 0.30% and c by 0.40%.", "The r²SCAN gap changes by 0 meV when squeezed and by +4 meV when stretched, so dE/d ln V is 0.19 eV and dE/dP is −2.6 meV per GPa. The two sides differ, so that slope is rough.", "The least direct gap changes by +3 meV when squeezed and by 0 meV when stretched, so its dE/d ln V is −0.13 eV and its dE/dP is 1.7 meV per GPa. The two sides differ, so that slope is rough.", "A slope of under 1 eV in the volume is within the method's error, so even its sign is unsure."]}, "run_times": {"this_property": ["r²SCAN relaxation in a fixed cell, 5 runs (15 atoms, 160 k-points): from 9 s (1 step) to 18 s (4 steps) on 16 vCPUs (AMD EPYC), summing to 67 s.", "r²SCAN single point with band energies, 3 runs (15 atoms, 5×5×5 k-mesh, bands at 39 k-points): 8 to 10 s each on 16 vCPUs (AMD EPYC), summing to 26 s.", "Together these used 25 vCPU-minutes."]}}